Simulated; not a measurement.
{"formula": "MgCrBO4", "space_group": "Pnma", "property": "electronic permittivity and Born charges", "method": {"name": "HSE06 perturbation theory, with the ions held, on the structure from r²SCAN+U (U = 1 eV on Cr), in its magnetic order", "program": "dft", "known_error": "In our tests of HSE06 on 15 magnetic insulators, beside four in which it gave no value or didn't finish, the electronic permittivity was typically 6% from the measured one, and no crystal's mean error was much over 10%, except in two compounds of Eu, whose values were 20 and 51% too high."}, "notes": ["The indices and the reflectance, at normal incidence, hold well below the gap and above the vibrations, and the polarisability is by Clausius and Mossotti's relation. A single permittivity is a mean over directions, and the single index and the reflectance follow from the mean electronic permittivity. The principal indices are listed lowest first, and the birefringence is their spread.", "Tensors have x along a and y in the plane of a and b, and a Born tensor is that of the atom at its site's listed position, with a row for each direction of the field. An element's sites are numbered in the structure's order.", "The structure's stability wasn't tested in HSE06.", "The remaining notes are on the crystal's structure and ground state.", "In our tests on oxides, the gap in r²SCAN with a U missed measured ones by 0.5 eV on average, and was about as often too wide as too narrow.", "r²SCAN+U can choose the wrong magnetic order, or give one to a crystal that really has none."], "structure": {"cell": {"a": 9.939, "b": 5.792, "c": 4.424}, "sites": [["Mg", "4c", 0.2244, 0.25, 0.4886], ["Cr", "4a", 0, 0, 0], ["B", "4c", 0.4088, 0.25, 0.9162], ["O", "4c", 0.0509, 0.25, 0.7268], ["O", "4c", 0.4124, 0.25, 0.245], ["O", "8d", 0.1544, 0.5437, 0.2786]], "relaxed_in": "r²SCAN+U (U = 1 eV on Cr)", "starting_structure": "a guess, made by putting other elements into another crystal's structure, and relaxing or resizing it with learned potentials"}, "values": {"electronic_permittivity": 3.45, "refractive_index": 1.86, "principal_refractive_indices": [1.766, 1.894, 1.909], "birefringence": 0.143, "reflectance_below_the_gap": 0.09, "electronic_polarisability_Å3_per_formula_unit": 6.83, "electronic_permittivity_tensor": [[3.12, 0, 0], [0, 3.65, 0], [0, 0, 3.59]], "born_charges_e": [{"site": "Mg", "mean": 2.2, "tensor": [[2.62, 0, 0.22], [0, 2.02, 0], [-0.08, 0, 1.96]]}, {"site": "Cr", "mean": 2.86, "tensor": [[2.17, -0.48, 0.39], [-0.6, 3.42, -0.56], [0.24, -0.15, 3.0]]}, {"site": "B", "mean": 2.35, "tensor": [[1.55, 0, 0.1], [0, 2.26, 0], [-0.09, 0, 3.23]]}, {"site": "O1", "mean": -1.83, "tensor": [[-1.53, 0, -0.06], [0, -2.14, 0], [0.11, 0, -1.81]]}, {"site": "O2", "mean": -1.89, "tensor": [[-1.18, 0, -0.27], [0, -1.76, 0], [-0.37, 0, -2.74]]}, {"site": "O3", "mean": -1.84, "tensor": [[-1.82, 0.23, -0.2], [0.12, -1.89, -0.3], [-0.31, -0.16, -1.82]]}]}, "ground_state": {"method": "r²SCAN+U", "program": "dft", "energy_above_hull_meV_per_atom": 0, "magnetic_order": "antiferromagnetic"}, "run_times": {"this_property": ["HSE06 single point (28 atoms, 12 k-points, spin-polarised): 36 s on 16 vCPUs (Intel Xeon).", "HSE06 DFPT permittivity and Born charges with their ground state (28 atoms, 12 k-points, further k-points of its own for the field's response, spin-polarised): 7.1 min on 16 vCPUs (Intel Xeon).", "Together these used 2.0 vCPU-hours."]}}